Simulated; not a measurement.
{"formula": "BeTe", "space_group": "P6_3mc", "property": "relaxed structure and formation energy", "method": {"name": "r²SCAN", "program": "our DFT code", "known_error": "On compounds other than oxides and halides in our tests, it missed measured formation enthalpies by 0.06 eV per atom and volumes by 1.6% on average. Its competing phases and elements may have used any of our builds. Put on one zero, their energies agreed within 0.13 meV per atom in nine of ten, but about one magnetic run in fifty ended in another state."}, "notes": ["A learned potential took the relaxation's first steps, and DFT finished it. No distortion of lower symmetry was looked for, except any that an order of spins or orbitals brings, so the crystal may be unstable against one.", "The values with spin–orbit coupling rest on a further run, with no atom moved. All the others leave it out. In our tests on six compounds, our DFT code and VASP differed by 0.01 eV per atom on average in the coupling's effect on the formation energy.", "The hull is built from a list of measured and predicted phases of these elements, in the same method. Most of those were relaxed by a learned potential and then loosely by DFT, which in a few left the potential's cell as it was.", "The formation energy is relative to hcp Be and trigonal Te.", "The list of phases keeps few compounds that are far from stable, so others may well be bound, and the lowest mixture would then be lower.", "The relaxed crystal is itself among the listed phases, one from the Materials Project.", "The gap in r²SCAN is typically 20 to 30% too narrow, by our tests.", "With spin–orbit coupling a gap in r²SCAN is usually too narrow, so it needn't be nearer the real one than the gap without."], "structure": {"cell": {"a": 3.987, "c": 6.582}, "sites": [["Be", "2b", "1/3", "2/3", 0], ["Te", "2b", "1/3", "2/3", 0.3736]], "relaxed_in": "r²SCAN", "before_relaxation": {"source": "a calculated one from the Materials Project", "space_group": "P6_3mc", "cell": {"a": 3.997, "c": 6.587}, "sites": [["Be", "2b", "1/3", "2/3", 0], ["Te", "2b", "1/3", "2/3", 0.3741]]}}, "values": {"formation_energy_eV_per_atom": -0.459, "energy_above_hull_meV_per_atom": 6, "cohesive_energy_eV_per_atom": 3.49, "band_gap_eV": 2.57, "gap_is_direct": false, "least_direct_gap_eV": 3.2, "density_g_per_cm3": 5.01, "volume_Å3_per_atom": 22.65, "magnetic_order": "none", "formation_energy_with_spin_orbit_eV_per_atom": -0.447, "band_gap_with_spin_orbit_eV": 2.28, "least_direct_gap_with_spin_orbit_eV": 2.9, "dimensions_of_bonding": 3, "is_polar": true, "nearest_neighbours_Å": {"Be–Te": 2.45}, "neighbours": {"Be": "4 Te (3 at 2.45 and 1 at 2.46 Å) [BeTe₄ tetrahedron]", "Te": "4 Be (3 at 2.45 and 1 at 2.46 Å)"}, "shortest_distances_of_other_pairs_Å": {"Be–Be": 3.99}, "lowest_mixture_of_other_formulas": [{"formula": "Be", "share_of_atoms": 0.5}, {"formula": "Te", "share_of_atoms": 0.5}], "energy_above_that_mixture_meV_per_atom": -459}, "measured": ["Measured on BeTe (zinc blende, F-43m): band gap 2.8 eV (300 K, indirect, optical reflection).", "Measured on BeTe (F-43m): band gap 2.8 eV.", "Measured on BeTe (F-43m): cohesive energy 661 kJ/mol (heats of formation).", "Measured on BeTe (zincblende, F-43m): density 5.09 g/cm³ (calculated (X-ray) density).", "Measured on BeTe (F-43m): smallest direct gap 4.2 eV.", "Measured on BeTe (F-43m): smallest direct gap 4.1 eV (298 K).", "Measured on BeTe (zinc blende, F-43m): smallest direct gap 4.1 eV (300 K, optical reflection)."], "notes_on_the_results": {"notes": ["Through its 4 Te, Be shares corners with 12 Be (Be–Te–Be 109 to 110°).", "The crystal lies 6 meV per atom above another structure of this formula, one from the Materials Project in space group F-43m. That structure has a formation energy of −0.465 eV per atom and 22.7 Å³ per atom, and is listed with 2 atoms in its primitive cell. On its own mesh of k-points, that structure's gap is 2.4 eV in r²SCAN. The Materials Project or the COD lists a sample in that space group.", "No moments survive from a start with parallel spins.", "The band gap is indirect, from Γ to M. The least direct gap lies at Γ."]}, "run_times": {"relaxation_and_ground_state": ["The learned potential PET-MAD, first guess at the structure, which DFT may not use (4 atoms): 12 s on 4 vCPUs (Intel Xeon).", "Our DFT code, r²SCAN single point, 3 runs (4 atoms): from 5 s (75 k-points) to 7 s (600 k-points) on 4 vCPUs (AMD EPYC), summing to 19 s.", "Our DFT code, r²SCAN relaxation (4 atoms, 144 k-points, 5 steps): 8 s on 4 vCPUs (AMD EPYC).", "Our DFT code, r²SCAN single point with band energies, 2 runs (4 atoms, 144 k-points): 4 s (bands at 18 k-points) and 7 s (bands at 88 k-points) on 4 vCPUs (AMD EPYC).", "Our DFT code, r²SCAN+SOC single point with band energies, 2 runs (4 atoms, 75 k-points): 7 s (bands at 10 k-points) and 7 s (with a search for the band edges over many further k-points) on 4 vCPUs (AMD EPYC).", "Together these used 4.3 vCPU-minutes."]}}